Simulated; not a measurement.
{"formula": "C4H6ClN3O5", "space_group": "Pca2_1", "property": "band gap", "method": {"name": "HSE06, without phonons or spin–orbit coupling, but for the values that name the coupling", "program": "dft", "known_error": "In our tests on crystals of molecules or rare-gas atoms, HSE06's gap was 2 to 4.6 eV narrower than our G₀W₀'s and 3.8 narrower than one measured band gap, though 0.3 above one edge of absorption."}, "notes": ["Coordinates of k are in the reciprocal axes of the conventional cell."], "values": {"band_gap_eV": 4.74, "gap_type": "direct", "valence_top_at": "Γ", "conduction_bottom_at": "Γ", "least_direct_gap_eV": 4.74, "band_gap_with_spin_orbit_eV": 4.74}, "structure": {"cell": {"a": 17.145, "b": 4.91, "c": 8.747}, "sites": [["C", "4a", 0.1338, 0.0702, 0], ["C", "4a", 0.2014, 0.1802, 0.0519], ["C", "4a", 0.2001, 0.7665, 0.8311], ["C", "4a", 0.2275, 0.0783, 0.4929], ["H", "4a", 0.0771, 0.1353, 0.0405], ["H", "4a", 0.0813, 0.797, 0.8537], ["H", "4a", 0.1086, 0.086, 0.4943], ["H", "4a", 0.155, 0.3258, 0.6109], ["H", "4a", 0.1819, 0.7982, 0.3378], ["H", "4a", 0.2017, 0.3411, 0.1355], ["O", "4a", 0.022, 0.3023, 0.3254], ["O", "4a", 0.0305, 0.2776, 0.7422], ["O", "4a", 0.0487, 0.7075, 0.4645], ["O", "4a", 0.1053, 0.6385, 0.2214], ["O", "4a", 0.2012, 0.5909, 0.732], ["N", "4a", 0.1335, 0.8702, 0.8934], ["N", "4a", 0.1586, 0.1692, 0.535], ["N", "4a", 0.2316, 0.8757, 0.3872], ["Cl", "4a", 0.0354, 0.5943, 0.3135]], "relaxed_in": "r²SCAN+rVV10", "starting_structure": "a measured one from the Crystallography Open Database"}, "ground_state": {"method": "r²SCAN+rVV10", "program": "dft", "energy_above_hull_meV_per_atom": 527, "band_gap_eV": 3.87, "magnetic_order": "none"}, "notes_on_the_results": {"notes": ["The valence bands are as high at a point near k = (0, 0.13, 0), to within 0.01 eV.", "Spin–orbit coupling doesn't change the gap in r²SCAN on this structure, and so is taken not to change HSE06's."]}, "run_times": {"this_property": ["HSE06 single point with band energies (76 atoms, 8 k-points, bands at 5 k-points): 26 s on 32 vCPUs (AMD EPYC).", "r²SCAN single point (76 atoms, 12 k-points): 14 s on 4 vCPUs (AMD EPYC).", "r²SCAN single point (76 atoms, 64 k-points): 21 s on 16 vCPUs (Intel Xeon).", "r²SCAN single point with band energies, 2 runs (76 atoms, 12 k-points): 11 s (bands at 11 k-points) and 18 s (bands at 36 k-points) on 16 vCPUs (AMD EPYC).", "r²SCAN+SOC single point with band energies (76 atoms, 12 k-points, with a search for the band edges over many further k-points): 2.9 min on 16 vCPUs (AMD EPYC).", "Together these used 74 vCPU-minutes.", "Of these, the runs added for a study of the band edges with spin–orbit coupling (methods run: r²SCAN, r²SCAN+SOC) used 60 vCPU-minutes.", "A calculation may also rest on runs that weren't added for it."]}}